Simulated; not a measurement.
{"formula": "Li2C2", "space_group": "Immm", "property": "band gap under pressure", "method": {"name": "r²SCAN, from cells of slightly less and more volume with the shape and atoms relaxed, at 0 K", "program": "dft", "known_error": "In our tests of r²SCAN on nine mostly stiff crystals without moments, the gap's dE/d ln V was on average 1.0 eV from the measured one and its dE/dP 7 meV per GPa, though a soft crystal's error per GPa can be many times that."}, "notes": ["The remaining notes are on the crystal's structure and ground state.", "The gap in r²SCAN is typically 20 to 30% too narrow, by our tests."], "caution": "Some of these results are doubtful; see the notes after them.", "structure": {"cell": {"a": 3.611, "b": 4.822, "c": 5.358}, "sites": [["Li", "4i", 0, 0, 0.2387], ["C", "4g", 0, 0.3705, 0]], "relaxed_in": "r²SCAN", "starting_structure": "a measured one from the Crystallography Open Database"}, "values": {"gap_slope_with_pressure_meV_per_GPa": -48.4, "gap_slope_with_log_volume_eV": 2.03, "least_direct_gap_slope_with_log_volume_eV": null, "hydrostatic_bulk_modulus_GPa": 41.9}, "measured": ["The measured bulk modulus is 39 GPa, at room temperature, by x-ray diffraction under pressure, on a powder (Efthimiopoulos et al., arXiv:1604.07715, 2016).", "A bulk modulus that is fitted to volumes under pressure depends on how fast the fit lets it rise with pressure, and can be off by several per cent. At room temperature it also tends to lie below its value at 0 K.", "Measured: bulk modulus 39 GPa (powder, synchrotron XRD in a diamond anvil cell)."], "ground_state": {"method": "r²SCAN", "program": "dft", "energy_above_hull_meV_per_atom": 11, "band_gap_eV": 3.76, "magnetic_order": "none"}, "notes_on_the_results": {"notes": ["With 2% less and more volume (steps of 0.02 in ln V), and the shape and atoms relaxed, the pressure changes by +0.87 and −0.81 GPa, which is a bulk modulus of 41.9 GPa. Each 1% of volume changes a by 0.44%, b by 0.20% and c by 0.37%.", "The r²SCAN gap changes by −41 meV when squeezed and by +40 meV when stretched, so dE/d ln V is 2.03 eV and dE/dP is −48.4 meV per GPa.", "The least direct gap changes by −58 meV when squeezed and by +37 meV when stretched. Those make no single slope. The squeezed side alone gives a dE/d ln V of 2.89 eV and the stretched side 1.86, and neither counts as a result."]}, "run_times": {"this_property": ["r²SCAN relaxation in a fixed cell, 6 runs (4 atoms, 768 k-points): from 7 s (2 steps) to 11 s (5 steps) on 4 vCPUs (AMD EPYC), summing to 50 s.", "r²SCAN single point with band energies, 3 runs (4 atoms, 256 k-points, bands at 72 k-points): 5 to 6 s each on 4 vCPUs (AMD EPYC), summing to 16 s.", "Together these used 4.4 vCPU-minutes."]}}